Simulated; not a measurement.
{"series": "on α-cristobalite SiO₂(101) with 4.9 single silanols per nm²: first FeCp₂ binds at O–H and loses Cp as CpH; and in this step HY replaces the grafted group's Cp with Y, releasing CpH", "what_changes": "the molecule HY", "about": "These values are gathered from the members' own records, and the series may have further members that aren't given here. A pair of members is compared in the methods that have both. The methods disagree on it if two put it in opposite orders, each by more than any stated margin, and it's otherwise too close to tell if one is within that margin. Signs are counted likewise. A percentage is null where the mean size is within the margin. Agreement between methods doesn't show that they're right.", "quantities": [{"quantity": "the barrier from the lowest earlier minimum on the surface to the saddle, in eV", "methods_and_checks": ["Plane-wave PAW DFT on slabs in the DFT code, with no zero-point terms. A learned potential proposed the structures, r²SCAN+rVV10 converged them, and any other method is a single point on those. This sort of step missed our check against measurements. Against 4 measured apparent activation energies, of silanes with silica's OH and of water with Al–CH₃, with zero-point terms added, r²SCAN+rVV10 was off by 0.27 eV on average (31% of their mean size), and too low in 2. On the same structures the error was 0.26 eV (30%) in HSE06-D3(BJ), 0.28 eV (33%) in rev-vdW-DF2, 0.48 eV (56%) in RPBE. Of 5 differences over 0.3 eV between those cases, r²SCAN+rVV10 had the right sign in 3, and was off by 0.45 eV (55%) on average. One reference was measured in supercritical CO₂, and one is our slope through two measured rates. No barrier of a metal precursor, or on a nitride, was checked. As a rough test of energies, one molecule's ligand exchanges in r²SCAN+rVV10 released this share of a whole cycle's measured heat, which includes the film's condensation: 72% for Al₂O₃. RPBE has no dispersion term, so can put a state that dispersion binds, as it does a large adsorbed molecule, far too high. The methods' agreement is therefore also counted without it."], "members": [{"member": "HCOOH", "r²SCAN+rVV10": 0.41, "HSE06-D3(BJ)": 0.5, "rev-vdW-DF2": 0.29, "RPBE": 0.23, "ωB97M-V": 0.71}, {"member": "H₂", "r²SCAN+rVV10": 1.08, "HSE06-D3(BJ)": 1.15, "rev-vdW-DF2": 1.01, "RPBE": 0.91, "ωB97M-V": 1.41}, {"member": "H₂O", "note": "Its own record lists a doubt. Its barrier is out of a deeper well, in which a bond has already changed.", "r²SCAN+rVV10": 0.79, "HSE06-D3(BJ)": 0.76, "rev-vdW-DF2": 0.73, "RPBE": 0.82, "ωB97M-V": 0.84}, {"member": "H₂S", "r²SCAN+rVV10": 0.57, "HSE06-D3(BJ)": 0.54, "rev-vdW-DF2": 0.56, "RPBE": 0.41, "ωB97M-V": 0.83}, {"member": "NH₃", "note": "Its own record lists a doubt.", "r²SCAN+rVV10": 1.52, "HSE06-D3(BJ)": 1.56, "rev-vdW-DF2": 1.45, "RPBE": 1.36, "ωB97M-V": 1.76}, {"member": "N₂H₄", "note": "Its own record lists a doubt.", "r²SCAN+rVV10": 1.44, "HSE06-D3(BJ)": 1.51, "rev-vdW-DF2": 1.32, "RPBE": 1.44, "ωB97M-V": 1.72}], "agreement": {"margin": 0.03, "all methods but RPBE": {"on_each_member's_sign": {"agree": 6, "disagree": 0}, "on_each_pair's_order": {"agree": 14, "disagree": 0, "too_close_to_tell": 1}}, "all methods": {"on_each_member's_sign": {"agree": 6, "disagree": 0}, "on_each_pair's_order": {"agree": 13, "disagree": 1, "too_close_to_tell": 1}}, "HSE06-D3(BJ) against r²SCAN+rVV10": {"on_each_member's_sign": {"agree": 6, "disagree": 0}, "on_each_pair's_order": {"agree": 15, "disagree": 0}, "mean_difference": 0.035, "mean_absolute_difference_as_percent_of_the_mean_size": 5.7, "mean_absolute_difference_in_changes_between_members_as_percent_of_their_mean_size": 11.0}, "rev-vdW-DF2 against r²SCAN+rVV10": {"on_each_member's_sign": {"agree": 6, "disagree": 0}, "on_each_pair's_order": {"agree": 15, "disagree": 0}, "mean_difference": -0.075, "mean_absolute_difference_as_percent_of_the_mean_size": 7.7, "mean_absolute_difference_in_changes_between_members_as_percent_of_their_mean_size": 8.6}, "ωB97M-V against r²SCAN+rVV10": {"on_each_member's_sign": {"agree": 6, "disagree": 0}, "on_each_pair's_order": {"agree": 14, "disagree": 0, "too_close_to_tell": 1}, "mean_difference": 0.243, "mean_absolute_difference_as_percent_of_the_mean_size": 25.1, "mean_absolute_difference_in_changes_between_members_as_percent_of_their_mean_size": 18.9}, "RPBE against r²SCAN+rVV10": {"on_each_member's_sign": {"agree": 6, "disagree": 0}, "on_each_pair's_order": {"agree": 14, "disagree": 1}, "mean_difference": -0.107, "mean_absolute_difference_as_percent_of_the_mean_size": 12.0, "mean_absolute_difference_in_changes_between_members_as_percent_of_their_mean_size": 18.5}}}, {"quantity": "the largest rise on the whole way from the reactants to the products, any desorption included, in eV", "methods_and_checks": ["Plane-wave PAW DFT on slabs in the DFT code, with no zero-point terms. A learned potential proposed the structures, r²SCAN+rVV10 converged them, and any other method is a single point on those. This sort of step missed our check against measurements. Against 4 measured apparent activation energies, of silanes with silica's OH and of water with Al–CH₃, with zero-point terms added, r²SCAN+rVV10 was off by 0.27 eV on average (31% of their mean size), and too low in 2. On the same structures the error was 0.26 eV (30%) in HSE06-D3(BJ), 0.28 eV (33%) in rev-vdW-DF2, 0.48 eV (56%) in RPBE. Of 5 differences over 0.3 eV between those cases, r²SCAN+rVV10 had the right sign in 3, and was off by 0.45 eV (55%) on average. One reference was measured in supercritical CO₂, and one is our slope through two measured rates. No barrier of a metal precursor, or on a nitride, was checked. As a rough test of energies, one molecule's ligand exchanges in r²SCAN+rVV10 released this share of a whole cycle's measured heat, which includes the film's condensation: 72% for Al₂O₃. RPBE has no dispersion term, so can put a state that dispersion binds, as it does a large adsorbed molecule, far too high. The methods' agreement is therefore also counted without it."], "members": [{"member": "HCOOH", "r²SCAN+rVV10": 0.81, "HSE06-D3(BJ)": 0.54, "rev-vdW-DF2": 0.73, "RPBE": 0.23, "ωB97M-V": 0.71}, {"member": "H₂", "r²SCAN+rVV10": 1.38, "HSE06-D3(BJ)": 1.18, "rev-vdW-DF2": 1.28, "RPBE": 1.1, "ωB97M-V": 1.41}, {"member": "H₂O", "note": "Its own record lists a doubt. Its barrier is out of a deeper well, in which a bond has already changed.", "r²SCAN+rVV10": 1.79, "HSE06-D3(BJ)": 1.51, "rev-vdW-DF2": 1.59, "RPBE": 0.93, "ωB97M-V": 1.42}, {"member": "H₂S", "r²SCAN+rVV10": 1.1, "HSE06-D3(BJ)": 0.79, "rev-vdW-DF2": 1.04, "RPBE": 0.42, "ωB97M-V": 0.83}, {"member": "NH₃", "note": "Its own record lists a doubt.", "r²SCAN+rVV10": 1.69, "HSE06-D3(BJ)": 1.6, "rev-vdW-DF2": 1.5, "RPBE": 1.36, "ωB97M-V": 1.76}, {"member": "N₂H₄", "note": "Its own record lists a doubt.", "r²SCAN+rVV10": 1.84, "HSE06-D3(BJ)": 1.81, "rev-vdW-DF2": 1.66, "RPBE": 1.44, "ωB97M-V": 1.79}], "agreement": {"margin": 0.03, "all methods but RPBE": {"on_each_member's_sign": {"agree": 6, "disagree": 0}, "on_each_pair's_order": {"agree": 12, "disagree": 1, "too_close_to_tell": 2}}, "all methods": {"on_each_member's_sign": {"agree": 6, "disagree": 0}, "on_each_pair's_order": {"agree": 12, "disagree": 2, "too_close_to_tell": 1}}, "HSE06-D3(BJ) against r²SCAN+rVV10": {"on_each_member's_sign": {"agree": 6, "disagree": 0}, "on_each_pair's_order": {"agree": 14, "disagree": 1}, "mean_difference": -0.197, "mean_absolute_difference_as_percent_of_the_mean_size": 13.7, "mean_absolute_difference_in_changes_between_members_as_percent_of_their_mean_size": 27.1}, "rev-vdW-DF2 against r²SCAN+rVV10": {"on_each_member's_sign": {"agree": 6, "disagree": 0}, "on_each_pair's_order": {"agree": 15, "disagree": 0}, "mean_difference": -0.135, "mean_absolute_difference_as_percent_of_the_mean_size": 9.4, "mean_absolute_difference_in_changes_between_members_as_percent_of_their_mean_size": 14.7}, "ωB97M-V against r²SCAN+rVV10": {"on_each_member's_sign": {"agree": 6, "disagree": 0}, "on_each_pair's_order": {"agree": 12, "disagree": 1, "too_close_to_tell": 2}, "mean_difference": -0.115, "mean_absolute_difference_as_percent_of_the_mean_size": 10.3, "mean_absolute_difference_in_changes_between_members_as_percent_of_their_mean_size": 41.8}, "RPBE against r²SCAN+rVV10": {"on_each_member's_sign": {"agree": 6, "disagree": 0}, "on_each_pair's_order": {"agree": 13, "disagree": 2}, "mean_difference": -0.522, "mean_absolute_difference_as_percent_of_the_mean_size": 36.4, "mean_absolute_difference_in_changes_between_members_as_percent_of_their_mean_size": 54.8}}}, {"quantity": "the saddle's energy from the gas, in eV", "methods_and_checks": ["Plane-wave PAW DFT on slabs in the DFT code, with no zero-point terms. A learned potential proposed the structures, r²SCAN+rVV10 converged them, and any other method is a single point on those. This sort of step missed our check against measurements. Against 4 measured apparent activation energies, of silanes with silica's OH and of water with Al–CH₃, with zero-point terms added, r²SCAN+rVV10 was off by 0.27 eV on average (31% of their mean size), and too low in 2. On the same structures the error was 0.26 eV (30%) in HSE06-D3(BJ), 0.28 eV (33%) in rev-vdW-DF2, 0.48 eV (56%) in RPBE. Of 5 differences over 0.3 eV between those cases, r²SCAN+rVV10 had the right sign in 3, and was off by 0.45 eV (55%) on average. One reference was measured in supercritical CO₂, and one is our slope through two measured rates. No barrier of a metal precursor, or on a nitride, was checked. As a rough test of energies, one molecule's ligand exchanges in r²SCAN+rVV10 released this share of a whole cycle's measured heat, which includes the film's condensation: 72% for Al₂O₃. RPBE has no dispersion term, so can put a state that dispersion binds, as it does a large adsorbed molecule, far too high. The methods' agreement is therefore also counted without it."], "members": [{"member": "HCOOH", "r²SCAN+rVV10": -0.51, "HSE06-D3(BJ)": -0.36, "rev-vdW-DF2": -0.44, "RPBE": 0.16, "ωB97M-V": -0.19}, {"member": "H₂", "r²SCAN+rVV10": 1.02, "HSE06-D3(BJ)": 1.09, "rev-vdW-DF2": 1.0, "RPBE": 1.1, "ωB97M-V": 1.36}, {"member": "H₂O", "note": "Its own record lists a doubt. Its barrier is out of a deeper well, in which a bond has already changed.", "r²SCAN+rVV10": -0.24, "HSE06-D3(BJ)": -0.17, "rev-vdW-DF2": -0.13, "RPBE": 0.37, "ωB97M-V": -0.03}, {"member": "H₂S", "r²SCAN+rVV10": 0.02, "HSE06-D3(BJ)": -0.02, "rev-vdW-DF2": 0.08, "RPBE": 0.42, "ωB97M-V": 0.3}, {"member": "NH₃", "note": "Its own record lists a doubt.", "r²SCAN+rVV10": 0.56, "HSE06-D3(BJ)": 0.6, "rev-vdW-DF2": 0.58, "RPBE": 0.91, "ωB97M-V": 0.78}, {"member": "N₂H₄", "note": "Its own record lists a doubt.", "r²SCAN+rVV10": 0.34, "HSE06-D3(BJ)": 0.4, "rev-vdW-DF2": 0.26, "RPBE": 0.79, "ωB97M-V": 0.7}], "agreement": {"margin": 0.03, "all methods but RPBE": {"on_each_member's_sign": {"agree": 4, "disagree": 0, "too_close_to_tell": 2}, "on_each_pair's_order": {"agree": 15, "disagree": 0}}, "all methods": {"on_each_member's_sign": {"agree": 3, "disagree": 2, "too_close_to_tell": 1}, "on_each_pair's_order": {"agree": 15, "disagree": 0}}, "HSE06-D3(BJ) against r²SCAN+rVV10": {"on_each_member's_sign": {"agree": 5, "disagree": 0, "too_close_to_tell": 1}, "on_each_pair's_order": {"agree": 15, "disagree": 0}, "mean_difference": 0.0583, "mean_absolute_difference_as_percent_of_the_mean_size": 16.0, "mean_absolute_difference_in_changes_between_members_as_percent_of_their_mean_size": 10.1}, "rev-vdW-DF2 against r²SCAN+rVV10": {"on_each_member's_sign": {"agree": 5, "disagree": 0, "too_close_to_tell": 1}, "on_each_pair's_order": {"agree": 15, "disagree": 0}, "mean_difference": 0.0267, "mean_absolute_difference_as_percent_of_the_mean_size": 13.4, "mean_absolute_difference_in_changes_between_members_as_percent_of_their_mean_size": 12.2}, "ωB97M-V against r²SCAN+rVV10": {"on_each_member's_sign": {"agree": 4, "disagree": 0, "too_close_to_tell": 2}, "on_each_pair's_order": {"agree": 15, "disagree": 0}, "mean_difference": 0.288, "mean_absolute_difference_as_percent_of_the_mean_size": 64.3, "mean_absolute_difference_in_changes_between_members_as_percent_of_their_mean_size": 11.1}, "RPBE against r²SCAN+rVV10": {"on_each_member's_sign": {"agree": 3, "disagree": 2, "too_close_to_tell": 1}, "on_each_pair's_order": {"agree": 15, "disagree": 0}, "mean_difference": 0.427, "mean_absolute_difference_as_percent_of_the_mean_size": 95.2, "mean_absolute_difference_in_changes_between_members_as_percent_of_their_mean_size": 36.5}}}, {"quantity": "the adsorption energy, in eV", "methods_and_checks": ["Plane-wave PAW DFT on slabs in the DFT code, with no zero-point terms. A learned potential proposed the structures, r²SCAN+rVV10 converged them, and any other method is a single point on those. This sort of step missed our check against measurements. Against 4 measured apparent activation energies, of silanes with silica's OH and of water with Al–CH₃, with zero-point terms added, r²SCAN+rVV10 was off by 0.27 eV on average (31% of their mean size), and too low in 2. On the same structures the error was 0.26 eV (30%) in HSE06-D3(BJ), 0.28 eV (33%) in rev-vdW-DF2, 0.48 eV (56%) in RPBE. Of 5 differences over 0.3 eV between those cases, r²SCAN+rVV10 had the right sign in 3, and was off by 0.45 eV (55%) on average. One reference was measured in supercritical CO₂, and one is our slope through two measured rates. No barrier of a metal precursor, or on a nitride, was checked. As a rough test of energies, one molecule's ligand exchanges in r²SCAN+rVV10 released this share of a whole cycle's measured heat, which includes the film's condensation: 72% for Al₂O₃. RPBE has no dispersion term, so can put a state that dispersion binds, as it does a large adsorbed molecule, far too high. The methods' agreement is therefore also counted without it."], "members": [{"member": "HCOOH", "r²SCAN+rVV10": -0.92, "HSE06-D3(BJ)": -0.86, "rev-vdW-DF2": -0.72, "RPBE": -0.08, "ωB97M-V": -0.91}, {"member": "H₂", "r²SCAN+rVV10": -0.06, "HSE06-D3(BJ)": -0.05, "rev-vdW-DF2": -0.02, "RPBE": 0.19, "ωB97M-V": -0.05}, {"member": "H₂O", "note": "Its own record lists a doubt. Its barrier is out of a deeper well, in which a bond has already changed.", "r²SCAN+rVV10": -0.85, "HSE06-D3(BJ)": -0.84, "rev-vdW-DF2": -0.76, "RPBE": -0.45, "ωB97M-V": -0.78}, {"member": "H₂S", "r²SCAN+rVV10": -0.55, "HSE06-D3(BJ)": -0.56, "rev-vdW-DF2": -0.49, "RPBE": 0.01, "ωB97M-V": -0.52}, {"member": "NH₃", "note": "Its own record lists a doubt.", "r²SCAN+rVV10": -0.95, "HSE06-D3(BJ)": -0.97, "rev-vdW-DF2": -0.87, "RPBE": -0.45, "ωB97M-V": -0.98}, {"member": "N₂H₄", "note": "Its own record lists a doubt.", "r²SCAN+rVV10": -1.1, "HSE06-D3(BJ)": -1.11, "rev-vdW-DF2": -1.06, "RPBE": -0.66, "ωB97M-V": -1.02}], "agreement": {"margin": 0.03, "all methods but RPBE": {"on_each_member's_sign": {"agree": 5, "disagree": 0, "too_close_to_tell": 1}, "on_each_pair's_order": {"agree": 13, "disagree": 1, "too_close_to_tell": 1}}, "all methods": {"on_each_member's_sign": {"agree": 4, "disagree": 1, "too_close_to_tell": 1}, "on_each_pair's_order": {"agree": 12, "disagree": 1, "too_close_to_tell": 2}}, "HSE06-D3(BJ) against r²SCAN+rVV10": {"on_each_member's_sign": {"agree": 6, "disagree": 0}, "on_each_pair's_order": {"agree": 13, "disagree": 0, "too_close_to_tell": 2}, "mean_difference": 0.00667, "mean_absolute_difference_as_percent_of_the_mean_size": 2.7, "mean_absolute_difference_in_changes_between_members_as_percent_of_their_mean_size": 7.4}, "rev-vdW-DF2 against r²SCAN+rVV10": {"on_each_member's_sign": {"agree": 5, "disagree": 0, "too_close_to_tell": 1}, "on_each_pair's_order": {"agree": 13, "disagree": 1, "too_close_to_tell": 1}, "mean_difference": 0.085, "mean_absolute_difference_as_percent_of_the_mean_size": 11.5, "mean_absolute_difference_in_changes_between_members_as_percent_of_their_mean_size": 15.0}, "ωB97M-V against r²SCAN+rVV10": {"on_each_member's_sign": {"agree": 6, "disagree": 0}, "on_each_pair's_order": {"agree": 14, "disagree": 0, "too_close_to_tell": 1}, "mean_difference": 0.0283, "mean_absolute_difference_as_percent_of_the_mean_size": 5.2, "mean_absolute_difference_in_changes_between_members_as_percent_of_their_mean_size": 11.6}, "RPBE against r²SCAN+rVV10": {"on_each_member's_sign": {"agree": 4, "disagree": 1, "too_close_to_tell": 1}, "on_each_pair's_order": {"agree": 12, "disagree": 1, "too_close_to_tell": 2}, "mean_difference": 0.498, "mean_absolute_difference_as_percent_of_the_mean_size": 67.5, "mean_absolute_difference_in_changes_between_members_as_percent_of_their_mean_size": 53.9}}}, {"quantity": "the reaction energy, in eV", "methods_and_checks": ["Plane-wave PAW DFT on slabs in the DFT code, with no zero-point terms. A learned potential proposed the structures, r²SCAN+rVV10 converged them, and any other method is a single point on those. This sort of step missed our check against measurements. Against 4 measured apparent activation energies, of silanes with silica's OH and of water with Al–CH₃, with zero-point terms added, r²SCAN+rVV10 was off by 0.27 eV on average (31% of their mean size), and too low in 2. On the same structures the error was 0.26 eV (30%) in HSE06-D3(BJ), 0.28 eV (33%) in rev-vdW-DF2, 0.48 eV (56%) in RPBE. Of 5 differences over 0.3 eV between those cases, r²SCAN+rVV10 had the right sign in 3, and was off by 0.45 eV (55%) on average. One reference was measured in supercritical CO₂, and one is our slope through two measured rates. No barrier of a metal precursor, or on a nitride, was checked. As a rough test of energies, one molecule's ligand exchanges in r²SCAN+rVV10 released this share of a whole cycle's measured heat, which includes the film's condensation: 72% for Al₂O₃. RPBE has no dispersion term, so can put a state that dispersion binds, as it does a large adsorbed molecule, far too high. The methods' agreement is therefore also counted without it."], "members": [{"member": "HCOOH", "r²SCAN+rVV10": -0.18, "HSE06-D3(BJ)": -0.32, "rev-vdW-DF2": -0.14, "RPBE": -0.3, "ωB97M-V": -0.36}, {"member": "H₂", "r²SCAN+rVV10": 1.32, "HSE06-D3(BJ)": 1.12, "rev-vdW-DF2": 1.26, "RPBE": 0.89, "ωB97M-V": 1.14}, {"member": "H₂O", "note": "Its own record lists a doubt. Its barrier is out of a deeper well, in which a bond has already changed.", "r²SCAN+rVV10": 0.21, "HSE06-D3(BJ)": 0.15, "rev-vdW-DF2": 0.19, "RPBE": -0.03, "ωB97M-V": 0.14}, {"member": "H₂S", "r²SCAN+rVV10": 0.06, "HSE06-D3(BJ)": -0.11, "rev-vdW-DF2": 0.03, "RPBE": -0.24, "ωB97M-V": 0.0}, {"member": "NH₃", "note": "Its own record lists a doubt.", "r²SCAN+rVV10": 0.68, "HSE06-D3(BJ)": 0.55, "rev-vdW-DF2": 0.6, "RPBE": 0.41, "ωB97M-V": 0.6}, {"member": "N₂H₄", "note": "Its own record lists a doubt.", "r²SCAN+rVV10": 0.6, "HSE06-D3(BJ)": 0.55, "rev-vdW-DF2": 0.53, "RPBE": 0.49, "ωB97M-V": 0.56}], "agreement": {"margin": 0.03, "all methods but RPBE": {"on_each_member's_sign": {"agree": 5, "disagree": 1}, "on_each_pair's_order": {"agree": 14, "disagree": 0, "too_close_to_tell": 1}}, "all methods": {"on_each_member's_sign": {"agree": 4, "disagree": 1, "too_close_to_tell": 1}, "on_each_pair's_order": {"agree": 14, "disagree": 1}}, "HSE06-D3(BJ) against r²SCAN+rVV10": {"on_each_member's_sign": {"agree": 5, "disagree": 1}, "on_each_pair's_order": {"agree": 14, "disagree": 0, "too_close_to_tell": 1}, "mean_difference": -0.125, "mean_absolute_difference_as_percent_of_the_mean_size": 24.6, "mean_absolute_difference_in_changes_between_members_as_percent_of_their_mean_size": 11.2}, "rev-vdW-DF2 against r²SCAN+rVV10": {"on_each_member's_sign": {"agree": 5, "disagree": 0, "too_close_to_tell": 1}, "on_each_pair's_order": {"agree": 15, "disagree": 0}, "mean_difference": -0.0367, "mean_absolute_difference_as_percent_of_the_mean_size": 9.8, "mean_absolute_difference_in_changes_between_members_as_percent_of_their_mean_size": 8.0}, "ωB97M-V against r²SCAN+rVV10": {"on_each_member's_sign": {"agree": 5, "disagree": 0, "too_close_to_tell": 1}, "on_each_pair's_order": {"agree": 15, "disagree": 0}, "mean_difference": -0.102, "mean_absolute_difference_as_percent_of_the_mean_size": 20.0, "mean_absolute_difference_in_changes_between_members_as_percent_of_their_mean_size": 11.0}, "RPBE against r²SCAN+rVV10": {"on_each_member's_sign": {"agree": 4, "disagree": 1, "too_close_to_tell": 1}, "on_each_pair's_order": {"agree": 14, "disagree": 1}, "mean_difference": -0.245, "mean_absolute_difference_as_percent_of_the_mean_size": 48.2, "mean_absolute_difference_in_changes_between_members_as_percent_of_their_mean_size": 22.3}}}]}